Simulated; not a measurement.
{"formula": "Co2MnS4", "space_group": "Imma", "property": "a calculation that gave no result", "of": {"calculation": "magnetocrystalline anisotropy", "settings": {"functional": "r2SCAN", "self-consistent": false}}, "method": {"name": "magnetocrystalline anisotropy, for the crystal as relaxed in r²SCAN", "program": "dft"}, "notes": ["The remaining notes are on the crystal's structure and ground state.", "Without a U, r²SCAN can turn an insulating sulfide or selenide with moments into a metal, as r²SCAN did GaV₄S₈ in our tests, though most such metals had no gap in HSE06 either.", "r²SCAN can give a metal moments that are too large, or that the real one lacks, and can choose the wrong order."], "structure": {"cell": {"a": 6.788, "b": 6.835, "c": 9.631}, "sites": [["Co", "4a", 0, 0, 0], ["Co", "4e", 0, 0.25, 0.6269], ["Mn", "4c", 0.25, 0.25, 0.25], ["S", "8h", 0, 0.0087, 0.2367], ["S", "8i", 0.2253, 0.25, 0.0033]], "relaxed_in": "r²SCAN", "starting_structure": "a calculated one from the Alexandria database"}, "ground_state": {"method": "r²SCAN", "program": "dft", "energy_above_hull_meV_per_atom": 35, "magnetic_order": "ferrimagnetic"}, "notes_on_the_results": {"notes": ["The anisotropy is not settled, since spin–orbit coupling cants the spins or mixes the levels too strongly for second variation to hold. Second variation gives K = 0.135 MJ/m³, which isn't given as a value. Spin–orbit coupling is added to the collinear state by second variation. In r²SCAN the spin moments within atomic spheres are Co1 0.08, Co2 −2.06, Mn 3.38, S1 −0.10, S2 −0.09 μB. The net spin moment gives μ₀M = 0.10 T. The magnetic atoms are taken to be those of Co2 and Mn. The finest k-mesh has 1,536 points, with 128 empty bands and a smearing of 0.1 eV.", "The remaining notes are on the crystal's structure and ground state.", "Another structure of this formula, one built by analogy with a form of NiCo₂S₄, in space group Fd-3m, lies 23 meV per atom below the crystal."]}, "run_times": {"this_calculation": ["r²SCAN single point with force-theorem magnetic anisotropy, 2 runs (14 atoms, 192 k-points, spin-polarised): 58 s and 2.7 min (1,536-point k-mesh for the non-self-consistent bands) on 16 vCPUs (AMD EPYC).", "pymatgen, Ewald sums of magnetic dipoles: 1 s on 4 vCPUs (Intel Xeon).", "Together these used 58 vCPU-minutes."]}}